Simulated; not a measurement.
{"formula": "Ba2WO5", "space_group": "Pnma", "property": "infrared spectrum", "method": {"name": "r²SCAN, from the harmonic vibrations at Γ and the Born charges", "program": "dft", "known_error": "In our tests of r²SCAN on 200 measured infrared and Raman lines of 41 crystals, half of the frequencies were within 1.6% and nine in ten within 7%, soft ones worst, but no intensity was compared with a measurement."}, "notes": ["By symmetry, the optical modes are 13Ag + 8B1g + 13B2g + 8B3g, seen in Raman spectra alone; 15B1u + 10B2u + 15B3u, seen in infrared spectra alone; and 11Au, seen in neither.", "The lines are at their harmonic, transverse frequencies. Stability away from Γ wasn't calculated. Only some are described one by one, mostly the strongest. Intensities are areas, averaged over directions and for a mole of the formula as it's written. A relative one has the largest as 100. Brackets give the direction of the field that is absorbed. Only the main shares of the kinetic energy are given. A line with no motion named may still stretch bonds.", "The values leave out spin–orbit coupling.", "The remaining notes are on the crystal's structure and ground state.", "In a wide-gap oxide of Ti, V, Nb, Ta, Mo or W, the gap in r²SCAN is typically 0 to 15% below the measured edge of absorption, by our tests."], "caution": "Some of these results are doubtful; see the notes after them.", "structure": {"cell": {"a": 7.422, "b": 5.736, "c": 11.533}, "sites": [["Ba", "4c", 0.0218, 0.25, 0.2143], ["Ba", "4c", 0.3229, 0.25, 0.9158], ["W", "4c", 0.322, 0.25, 0.5657], ["O", "4a", 0, 0, 0], ["O", "4c", 0.2251, 0.25, 0.4092], ["O", "4c", 0.4734, 0.25, 0.6947], ["O", "8d", 0.1768, 0.0103, 0.6143]], "relaxed_in": "r²SCAN", "starting_structure": "a calculated one from the Materials Project"}, "values": {"infrared_active_lines": 40, "strongest_line_cm-1": 35, "its_intensity_km_per_mol": 2017, "total_intensity_km_per_mol": 8101, "highest_polar_longitudinal_frequency_cm-1": 846, "lines": [{"frequency_cm-1": 35, "symmetry": "B2u (∥ b)", "relative_intensity": 100, "raman_active": false, "kinetic_energy": "O 84%", "motion": "stretches W–O"}, {"frequency_cm-1": 295, "symmetry": "B1u (∥ c)", "relative_intensity": 10, "raman_active": false, "kinetic_energy": "O 78%"}, {"frequency_cm-1": 300, "symmetry": "B3u (∥ a)", "relative_intensity": 49, "raman_active": false, "kinetic_energy": "O 74%, W 22%"}, {"frequency_cm-1": 356, "symmetry": "B1u (∥ c)", "relative_intensity": 29, "raman_active": false, "kinetic_energy": "O 76%, W 23%"}, {"frequency_cm-1": 519, "symmetry": "B2u (∥ b)", "relative_intensity": 12, "raman_active": false, "kinetic_energy": "O 99%", "motion": "stretches W–O"}, {"frequency_cm-1": 533, "symmetry": "B3u (∥ a)", "relative_intensity": 17, "raman_active": false, "kinetic_energy": "O 100%", "motion": "stretches W–O"}, {"frequency_cm-1": 575, "symmetry": "B1u (∥ c)", "relative_intensity": 52, "raman_active": false, "kinetic_energy": "O 96%", "motion": "stretches W–O"}, {"frequency_cm-1": 671, "symmetry": "B3u (∥ a)", "relative_intensity": 20, "raman_active": false, "kinetic_energy": "O 92%", "motion": "stretches W–O"}, {"frequency_cm-1": 675, "symmetry": "B2u (∥ b)", "relative_intensity": 39, "raman_active": false, "kinetic_energy": "O 93%", "motion": "stretches W–O"}, {"frequency_cm-1": 842, "symmetry": "B3u (∥ a)", "relative_intensity": 2, "raman_active": false, "kinetic_energy": "O 99%", "motion": "stretches W–O"}], "all_absorbing_lines_cm-1": [35, 48, 69, 81, 92, 100, 107, 108, 111, 114, 123, 123, 125, 136, 147, 156, 158, 232, 262, 278, 280, 295, 300, 356, 392, 432, 438, 449, 450, 453, 519, 524, 533, 575, 671, 675, 689, 702, 838, 842], "their_relative_intensities": [100, 0, 2, 1, 0, 2, 0, 1, 7, 4, 7, 0, 1, 6, 0, 6, 0, 1, 6, 2, 0, 10, 49, 29, 0, 0, 1, 0, 6, 0, 12, 7, 17, 52, 20, 39, 7, 1, 2, 2]}, "ground_state": {"method": "r²SCAN", "program": "dft", "energy_above_hull_meV_per_atom": 0, "magnetic_order": "none"}, "notes_on_the_results": {"notes": ["The Born charges, as means over directions and each element's atoms, are 2.87 for Ba, 6.74 for W and −2.50 for O.", "The polar mode at 35 cm⁻¹ is so soft that a small error in the forces would move it far."]}, "run_times": {"this_property": ["r²SCAN DFPT Γ-point phonons, permittivity and Born charges with their ground state (32 atoms, 16 k-points, 72-point k-mesh for the field's response in a reduced basis): 11 min on 16 vCPUs (AMD EPYC)."]}}